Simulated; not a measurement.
{"material": "amorphous SiO₂/largely crystalline HfO₂ with an oxide layer of 50% Pa and 50% Ta, at 3.6×10¹⁴ cations/cm²", "family": "thinner and thicker dipole layers between amorphous silica and largely crystalline hafnia", "design": {"dopant": "Ta", "codopant": "Pa", "share": 50, "cations": 4}, "added_cations_1e14_per_cm2": {"Pa": 1.81, "Ta": 1.81}, "method": "Learned potentials made this structure. NEP89 quenched the two films, and PET-MAD relaxed them, and then, with every mass set to 25 u, melted the middle of the stack at 5000 K, held it at 3200 K for 4.5 ps, cooled it to 1400 K in 9 ps and then to 100 K, and relaxed it. r²SCAN at 500 eV (PAW, Γ point, dipole correction) then relaxed it for up to 12 steps, towards 0.12 eV/Å. Atoms tagged 0 stayed where the potentials put them, and those tagged 2 moved as one body. The undoped stacks' and crystalline oxides' values were calculated beforehand in the DFT code, with the same PAW files. A threshold shift is the vacuum step of a blank, which is the same stack with a layer of HfO₂, less this stack's. The blank's layer has as many cations as this one. What HSE06 adds to the blank is taken from a blank with eight. No cell was tested for whether bonds still join the silica to the hafnia.", "check_against_measurements": "At this dose the method failed its check. With La, Al and Y, mean shifts from the blank were 0.165 V off, where predicting no shift gives 0.166, though the three came out in the measured order. From the stack with no layer, which wasn't the check's zero, they were 0.05 V off. The measured values were interpolated or scaled from other doses, and the other elements and quantities are unchecked at this one. No measured shift was compared for Pa. Measured with Ta alone, in other stacks: about +0.1 V from a cap of unknown dose (Sato et al., VLSI Symposium 2008).", "limits": "There is no silicon channel, gate metal or fixed charge, and the layer was put at the interface by hand. The potentials have no explicit long-range electrostatics. PET-MAD's energies favour large dipoles more than r²SCAN's do, so it probably exaggerates differences between layers. The slab's free faces can set its gap. The melt's height is fixed by an assumed volume for each oxide, which the added thickness mostly repeats.", "note": "This is one small glass. Its step scatters from glass to glass by 0.6 to 1.2 V, depending on the layer, so only the mean of many is a prediction. A state's shares are as the DFT code divides it among the atoms, and another division would give other shares.", "zero_of_the_shifts": "The blank only adds HfO₂ to HfO₂, which should shift nothing, yet its vacuum step lies 0.21 ± 0.05 V from that of the stack with no layer, for an unknown cause. So the zero of these shifts is unsure by about that much, and those from the blank were mostly more negative than the measured ones.", "threshold_shift_of_all_cells_V": {"mean": -0.216, "standard_error": 0.064, "cells": 125, "mean_from_the_stack_with_no_layer": -0.003}, "r2SCAN": {"vacuum_step_hafnia_less_silica_eV": -2.033, "slab_gap_eV": 3.644, "highest_filled_state_shares": {"Si": 0.01, "O": 0.92, "Hf": 0.02, "Pa": 0.04, "Ta": 0.0}, "lowest_empty_state_shares": {"Si": 0.0, "O": 0.09, "Hf": 0.01, "Pa": 0.9, "Ta": 0.0}, "threshold_shift_V": 0.852, "largest_force_left_eV_per_angstrom": 0.119, "dopants": {"Pa": {"effective_coordination_number": 4.91, "oxygen_bond_angstrom": 2.151, "share_of_its_oxygens_on_Si": 0.4, "share_of_its_oxygens_on_Hf": 0.7}, "Ta": {"effective_coordination_number": 5.53, "oxygen_bond_angstrom": 1.977, "share_of_its_oxygens_on_Si": 0.17, "share_of_its_oxygens_on_Hf": 0.83}}, "Si_O_Si_bridges": 42, "oxygens_on_one_Si": 12, "O_O_bonds": 0}, "structure_from_the_learned_potentials": {"cell_angstrom": [10.5, 10.5, 28.0], "elements": "Si Si O O O Si O Si Si O O Si O O Si O O O O O O Si O O Si Si Si Si O O O Si O O O O Si O Si O O O O O Si O O O Si O O Si O Si O O Si O O O Si O Si O O O O O Si O Si O O O O Hf O Hf O Hf O O Hf O Hf Hf O O Hf O O O Hf O Hf O Hf O O O Hf O Hf O Hf Hf O Hf O O O O O O O O O O O O Hf O O O O Hf Hf O O Hf O O O Hf Hf Hf O Hf O O Hf O O O O Pa O O O O O O Ta Pa O O O Ta", "tags": "01101100010001111011011010111101100111011111110010010011101000001100010021211111222212222112121221111122111221211121212122121212122221222111221111111111111111", "positions_angstrom": [[5.265, 9.789, 6.105], [7.497, 5.818, 9.122], [1.063, 7.874, 14.886], [4.364, 3.748, 6.51], [8.566, 5.376, 10.261], [1.587, 5.723, 12.103], [2.082, 4.79, 7.16], [4.171, 7.804, 8.118], [0.012, 1.104, 6.832], [10.278, 2.799, 13.913], [4.382, 6.175, 7.838], [0.307, 8.926, 5.84], [2.952, 1.602, 7.315], [8.768, 1.81, 12.255], [9.613, 9.313, 10.794], [6.704, 0.408, 11.951], [4.922, 4.104, 13.207], [5.263, 8.869, 7.482], [10.223, 3.678, 11.264], [5.846, 8.342, 11.868], [6.665, 4.502, 8.631], [1.804, 0.233, 11.333], [1.804, 2.939, 9.034], [0.81, 10.486, 5.944], [2.479, 7.443, 14.202], [8.231, 9.89, 6.077], [0.059, 8.261, 16.107], [5.309, 7.374, 10.731], [2.72, 4.609, 11.781], [0.929, 1.514, 11.823], [0.596, 0.721, 8.33], [7.829, 1.186, 11.101], [0.664, 5.955, 10.785], [3.448, 6.298, 5.469], [4.139, 8.991, 5.179], [8.901, 8.777, 12.145], [0.128, 4.3, 14.568], [7.28, 2.367, 10.156], [2.056, 1.378, 8.648], [0.695, 9.58, 11.034], [9.412, 8.209, 9.635], [3.5, 8.669, 14.59], [6.518, 6.923, 9.753], [4.73, 6.119, 11.514], [10.096, 4.872, 10.196], [2.769, 2.552, 14.026], [1.498, 8.148, 5.049], [10.365, 4.466, 8.637], [10.229, 2.446, 12.271], [6.758, 9.815, 5.419], [2.825, 8.132, 7.26], [6.089, 3.258, 9.522], [8.307, 6.558, 7.93], [2.994, 7.885, 5.652], [4.178, 8.002, 9.718], [2.606, 0.581, 9.936], [4.351, 4.595, 11.794], [8.932, 0.849, 6.469], [8.793, 0.152, 10.289], [9.318, 9.075, 5.151], [3.603, 5.219, 6.73], [0.397, 2.699, 6.721], [4.455, 2.186, 7.116], [5.073, 0.924, 6.279], [5.013, 3.702, 10.629], [2.172, 7.146, 12.635], [5.297, 2.321, 8.515], [10.45, 8.149, 7.259], [1.056, 3.74, 7.83], [3.505, 6.241, 14.714], [9.045, 8.014, 8.088], [8.076, 9.159, 7.51], [2.094, 5.697, 22.891], [2.48, 7.002, 19.164], [9.089, 5.697, 22.888], [9.815, 1.043, 15.451], [0.721, 5.19, 13.375], [3.827, 8.558, 18.653], [1.908, 1.781, 18.953], [7.268, 0.431, 18.859], [9.082, 2.888, 22.947], [2.088, 0.447, 22.897], [0.34, 1.739, 22.525], [0.344, 0.485, 20.941], [7.17, 9.287, 12.926], [9.096, 9.576, 21.428], [9.094, 0.448, 22.899], [0.34, 3.211, 21.139], [3.841, 6.987, 22.523], [5.641, 4.654, 19.09], [5.0, 1.348, 14.893], [5.591, 8.137, 22.95], [5.079, 7.498, 15.459], [5.587, 0.446, 22.884], [1.53, 3.404, 17.656], [7.349, 0.48, 20.941], [2.092, 4.324, 21.42], [0.055, 4.654, 18.211], [2.11, 9.716, 19.219], [2.369, 4.433, 19.36], [7.067, 6.396, 18.853], [3.76, 9.995, 17.164], [9.087, 4.322, 21.421], [7.327, 5.733, 20.941], [0.422, 0.319, 18.65], [3.764, 1.061, 18.358], [6.619, 6.47, 14.486], [5.584, 4.327, 21.424], [2.094, 2.889, 22.948], [3.093, 2.07, 16.713], [2.091, 8.139, 22.949], [0.992, 0.468, 14.575], [6.657, 7.163, 16.939], [5.655, 1.758, 17.978], [7.346, 8.457, 21.138], [8.123, 2.21, 18.756], [5.586, 5.695, 22.902], [9.144, 10.063, 19.293], [3.829, 0.478, 20.936], [9.094, 7.639, 15.677], [5.592, 9.568, 21.42], [5.584, 2.887, 22.948], [5.39, 9.888, 19.313], [3.842, 8.454, 21.13], [8.938, 6.965, 19.164], [3.836, 1.738, 22.517], [0.333, 6.41, 18.928], [3.838, 3.201, 21.123], [5.247, 7.163, 19.308], [7.34, 6.986, 22.525], [0.344, 8.457, 21.128], [0.346, 5.734, 20.936], [7.334, 3.207, 21.129], [7.04, 3.218, 17.454], [0.344, 6.991, 22.519], [2.093, 9.575, 21.422], [3.846, 5.73, 20.939], [6.691, 0.428, 15.588], [7.224, 9.983, 17.168], [1.18, 4.043, 15.73], [7.337, 1.741, 22.519], [9.096, 8.137, 22.951], [0.084, 1.778, 17.213], [5.821, 4.16, 16.02], [2.879, 10.44, 12.488], [3.037, 0.498, 14.582], [10.371, 9.826, 16.611], [0.651, 7.541, 17.382], [6.068, 9.161, 14.697], [7.896, 5.074, 17.457], [4.039, 7.175, 17.182], [3.328, 4.624, 17.194], [7.926, 6.178, 15.76], [4.044, 3.734, 15.112], [9.199, 4.921, 15.033], [7.908, 2.079, 16.018], [8.325, 0.016, 14.473], [3.833, 5.631, 18.728]]}, "structure_after_r2SCAN": {"cell_angstrom": [10.5, 10.5, 28.0], "elements": "Si Si O O O Si O Si Si O O Si O O Si O O O O O O Si O O Si Si Si Si O O O Si O O O O Si O Si O O O O O Si O O O Si O O Si O Si O O Si O O O Si O Si O O O O O Si O Si O O O O Hf O Hf O Hf O O Hf O Hf Hf O O Hf O O O Hf O Hf O Hf O O O Hf O Hf O Hf Hf O Hf O O O O O O O O O O O O Hf O O O O Hf Hf O O Hf O O O Hf Hf Hf O Hf O O Hf O O O O Pa O O O O O O Ta Pa O O O Ta", "tags": "01101100010001111011011010111101100111011111110010010011101000001100010021211111222212222112121221111122111221211121212122121212122221222111221111111111111111", "positions_angstrom": [[5.265, 9.789, 6.105], [7.49, 5.824, 9.115], [1.053, 8.008, 14.817], [4.364, 3.748, 6.51], [8.559, 5.398, 10.26], [1.578, 5.807, 12.047], [2.082, 4.79, 7.16], [4.171, 7.804, 8.118], [0.012, 1.104, 6.832], [10.289, 2.89, 13.875], [4.382, 6.175, 7.838], [0.307, 8.926, 5.84], [2.952, 1.602, 7.315], [8.82, 1.845, 12.224], [9.617, 9.334, 10.778], [6.757, 0.436, 11.995], [4.845, 4.165, 13.223], [5.263, 8.869, 7.482], [10.258, 3.747, 11.256], [5.87, 8.404, 11.813], [6.665, 4.502, 8.631], [1.809, 0.266, 11.323], [1.802, 2.937, 9.034], [0.81, 10.486, 5.944], [2.46, 7.512, 14.153], [8.231, 9.89, 6.077], [0.012, 8.357, 16.021], [5.316, 7.407, 10.708], [2.712, 4.689, 11.739], [0.971, 1.58, 11.788], [0.596, 0.721, 8.33], [7.854, 1.208, 11.1], [0.661, 6.028, 10.728], [3.448, 6.298, 5.469], [4.139, 8.991, 5.179], [8.919, 8.791, 12.134], [0.104, 4.403, 14.513], [7.274, 2.382, 10.167], [2.056, 1.378, 8.648], [0.69, 9.626, 11.032], [9.416, 8.222, 9.632], [3.499, 8.719, 14.534], [6.504, 6.933, 9.722], [4.765, 6.165, 11.534], [10.095, 4.922, 10.174], [2.748, 2.532, 14.004], [1.498, 8.148, 5.049], [10.365, 4.466, 8.637], [10.267, 2.503, 12.236], [6.758, 9.815, 5.419], [2.825, 8.132, 7.26], [6.084, 3.265, 9.521], [8.307, 6.558, 7.93], [2.994, 7.885, 5.652], [4.158, 8.013, 9.717], [2.627, 0.59, 9.934], [4.346, 4.647, 11.776], [8.932, 0.849, 6.469], [8.792, 0.168, 10.272], [9.318, 9.075, 5.151], [3.603, 5.219, 6.73], [0.397, 2.699, 6.721], [4.455, 2.186, 7.116], [5.073, 0.924, 6.279], [5.021, 3.733, 10.635], [2.179, 7.222, 12.581], [5.297, 2.321, 8.515], [10.45, 8.149, 7.259], [1.056, 3.74, 7.83], [3.459, 6.294, 14.688], [9.045, 8.014, 8.088], [8.076, 9.159, 7.51], [1.982, 5.826, 22.84], [2.391, 7.138, 19.106], [8.978, 5.826, 22.837], [9.814, 1.126, 15.385], [0.701, 5.302, 13.327], [3.727, 8.684, 18.591], [1.834, 1.911, 18.926], [7.171, 0.582, 18.817], [8.971, 3.016, 22.896], [1.976, 0.575, 22.846], [0.229, 1.867, 22.474], [0.232, 0.614, 20.891], [7.194, 9.282, 12.919], [8.984, 9.705, 21.377], [8.982, 0.577, 22.848], [0.228, 3.34, 21.088], [3.73, 7.115, 22.472], [5.534, 4.798, 19.051], [4.947, 1.464, 14.909], [5.479, 8.265, 22.9], [5.064, 7.564, 15.41], [5.475, 0.575, 22.833], [1.446, 3.519, 17.624], [7.237, 0.608, 20.89], [1.98, 4.453, 21.369], [-0.046, 4.745, 18.154], [1.985, 9.828, 19.166], [2.257, 4.579, 19.315], [6.973, 6.511, 18.796], [3.646, 10.131, 17.108], [8.975, 4.451, 21.371], [7.216, 5.862, 20.89], [0.326, 0.448, 18.619], [3.693, 1.192, 18.328], [6.602, 6.548, 14.436], [5.472, 4.455, 21.373], [1.982, 3.018, 22.897], [3.058, 2.226, 16.685], [1.98, 8.268, 22.898], [0.991, 0.533, 14.556], [6.624, 7.288, 16.88], [5.572, 1.934, 18.04], [7.234, 8.586, 21.088], [8.078, 2.327, 18.681], [5.475, 5.823, 22.851], [9.041, 10.179, 19.245], [3.718, 0.606, 20.885], [9.048, 7.769, 15.536], [5.48, 9.697, 21.369], [5.472, 3.016, 22.897], [5.265, 10.032, 19.256], [3.731, 8.582, 21.08], [8.859, 7.044, 19.111], [3.724, 1.866, 22.466], [0.255, 6.498, 18.868], [3.727, 3.33, 21.072], [5.158, 7.302, 19.262], [7.229, 7.115, 22.474], [0.232, 8.586, 21.078], [0.234, 5.863, 20.885], [7.222, 3.336, 21.078], [6.978, 3.318, 17.363], [0.232, 7.119, 22.468], [1.981, 9.704, 21.371], [3.734, 5.859, 20.889], [6.685, 0.538, 15.47], [7.124, 10.167, 17.107], [1.173, 4.162, 15.668], [7.225, 1.869, 22.468], [8.985, 8.265, 22.9], [0.035, 1.882, 17.15], [5.7, 4.222, 15.99], [2.854, 10.457, 12.506], [3.044, 0.53, 14.573], [10.324, 9.906, 16.571], [0.549, 7.557, 17.27], [6.022, 9.245, 14.661], [7.804, 5.176, 17.404], [3.987, 7.294, 17.136], [3.231, 4.765, 17.158], [7.913, 6.285, 15.712], [3.911, 3.836, 15.091], [9.174, 5.013, 14.989], [7.857, 2.196, 15.926], [8.343, 0.069, 14.43], [3.744, 5.76, 18.682]]}, "run_times": ["melt and quench of 2 cells with the learned potential PET-MAD, 64 runs (158 atoms): 1,996 to 6,061 s each on 4 vCPUs (AMD EPYC, Intel Xeon).", "r²SCAN relaxation, 128 runs (158 atoms): 222 to 3,724 s each on 16 vCPUs (AMD EPYC, Intel Xeon).", "HSE06 single point, 4 runs (158 atoms): 370 to 707 s each on 16 vCPUs (AMD EPYC, Intel Xeon)."]}